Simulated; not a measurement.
{"formula": "Sr4PtZr3O12", "space_group": "P-1", "property": "spin–orbit splittings at the band edges", "method": {"name": "r²SCAN with spin–orbit coupling", "program": "dft", "known_error": "In our tests on 11 semiconductors with no atom heavier than tellurium, r²SCAN's split-off energies were typically 5% under the measured ones (in Carrier and Wei, arXiv:cond-mat/0403409), while its gaps are usually too narrow, and its spin splittings have had only one test against measurement (Sakano et al., arXiv:1205.3005)."}, "notes": ["The bands, and so the gap, were made self-consistent with spin–orbit coupling, with no atom moved.", "The crystal has an inversion, which with time reversal keeps every level twofold, so no band's spins are split.", "Coordinates of k are in the reciprocal axes of the conventional cell.", "The remaining notes are on the crystal's structure and ground state.", "In our tests on compounds of Rh, Ir, Pd, Pt or Au with oxygen or a halogen, the gap in r²SCAN was typically 30 to 50% narrower than HSE06's, which may itself be too wide."], "caution": "Some of these results are doubtful; see the notes after them.", "structure": {"cell": {"a": 5.745, "b": 5.752, "c": 8.155, "alpha": 90.06, "beta": 90.01, "gamma": 90.06}, "sites": [["Sr", "2i", 0.0016, 0.4746, 0.2431], ["Sr", "2i", 0.4957, 0.9778, 0.2435], ["Pt", "1a", 0, 0, 0], ["Zr", "1b", 0, 0, 0.5], ["Zr", "1e", 0.5, 0.5, 0], ["Zr", "1h", 0.5, 0.5, 0.5], ["O", "2i", 0.0609, 0.9885, 0.7547], ["O", "2i", 0.2017, 0.7021, 0.469], ["O", "2i", 0.2253, 0.7334, 0.0307], ["O", "2i", 0.2666, 0.2256, 0.0332], ["O", "2i", 0.2982, 0.2014, 0.4678], ["O", "2i", 0.437, 0.4852, 0.7509]], "relaxed_in": "r²SCAN", "starting_structure": "a guess, made by putting other elements into another crystal's structure, and relaxing or resizing it with learned potentials"}, "values": {"r²SCAN_gap_without_the_coupling_eV": 2.12, "r²SCAN_gap_with_the_coupling_eV": 2.05, "valence_top_at": "zone-boundary point k = (0.5, −0.5, 0.5)", "conduction_bottom_at": "Γ", "valence_spin_splitting_meV": 0, "valence_spin_splitting_coefficient_α_eV_Å": 0, "conduction_spin_splitting_meV": 0, "conduction_spin_splitting_coefficient_α_eV_Å": 0}, "ground_state": {"method": "r²SCAN", "program": "dft", "energy_above_hull_meV_per_atom": 0, "magnetic_order": "none"}, "notes_on_the_results": {"notes": ["Without the coupling, the valence edge at the zone-boundary point k = (0.5, −0.5, 0.5) has three levels within 423 meV. With it, the second pair of levels there lies 530 meV lower than the first, and the third 703 meV lower. The closest fit to one threefold level has a split-off energy of 502 meV, with the reverse of the coupling's sign in p orbitals. That doesn't count as a value, since levels so far apart may be unrelated, and fit by chance.", "Without the coupling, the conduction edge isn't a threefold level that lies clear of the other bands, so it gets no split-off energy."]}, "run_times": {"this_property": ["r²SCAN+SOC single point with band energies (20 atoms, 36 k-points, with a search for the band edges over many further k-points): 15 s on 16 vCPUs (AMD EPYC)."]}}